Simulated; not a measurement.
{"formula": "Co3SnC", "space_group": "Pm-3m", "property": "electric field gradients and quadrupole couplings", "method": {"name": "r²SCAN", "program": "dft", "known_error": "In our tests on 74 crystals, none a known magnet or with a U, 83 quadrupole couplings lay typically 10% from the measured ones, but small ones can be far off, and in four salts with nearly degenerate d orbitals Fe's Mössbauer splittings were mostly 1.6 to 3 times too large."}, "notes": ["The gradients are for atoms at rest. Vzz is the tensor's principal value of largest size. A coupling is the size of eQVzz/h, for the isotope's tabulated quadrupole moment Q (Stone, IAEA, INDC(NDS)-0833, 2021).", "Spin–orbit coupling is left out, which can move the gradients at and beside Sn. In our tests it moved some heavy elements' by next to nothing, and Bi's in Bi₂Se₃ by over half.", "The gradients are those of the magnetic state, whose order, uneven filling of the orbitals or slight distortion can give a site a gradient or an asymmetry that the structure's symmetry forbids. Where it makes a site's atoms differ, the largest is given. An NQR line leaves out the hyperfine field of that order, which would split it.", "The remaining notes are on the crystal's structure and ground state.", "r²SCAN puts the magnetic metals Cr, Fe and Co too low in energy beside many of their compounds, so one that has been made can seem unstable, most of all where that element is among its competing phases. r²SCAN puts grey tin, the reference for Sn, about 0.1 eV per atom too far below white tin, the metal (against the real difference in Mehl et al., arXiv:2010.07168). So a metal's formation energy can be about 0.1 eV too high for each Sn atom, as our fit to measured intermetallics also finds, with a wide scatter. That changes its energy above the hull only where elemental Sn is a competing phase.", "r²SCAN can give a metal moments that are too large, or that the real one lacks, and can choose the wrong order."], "structure": {"cell": {"a": 3.825}, "sites": [["Co", "3c", 0, 0.5, 0.5], ["Sn", "1a", 0, 0, 0], ["C", "1b", 0.5, 0.5, 0.5]], "relaxed_in": "r²SCAN", "starting_structure": "a calculated one from the Materials Project"}, "values": {"sites": {"Co": {"Vzz_1e21_V_per_m2": 1.04, "asymmetry": 0.0, "Vzz_axis": "along ⟨100⟩ (towards a neighbouring C)", "isotope": "59Co", "quadrupole_coupling_size_MHz": 10.6, "highest_NQR_line_MHz": 2.27}, "Sn": {"Vzz_1e21_V_per_m2": 0.0}, "C": {"Vzz_1e21_V_per_m2": 0.0}}}, "ground_state": {"method": "r²SCAN", "program": "dft", "energy_above_hull_meV_per_atom": 148, "magnetic_order": "ferromagnetic"}, "notes_on_the_results": {"notes": ["Among the atoms of Co, Vzz lies along 3 different directions.", "By Löwdin's projections, Co's d orbitals hold 7.90 electrons, and dxy + dx²−y² − (dxz + dyz)/2 − dz² is +0.47, with z along the axis of Vzz. These counts move charge from anions to cations, so they compare only between sites with like neighbours, and to about 0.03 electron. A positive imbalance makes Vzz more positive, but uneven p orbitals, which aren't counted, often outweigh it."]}, "run_times": {"this_property": ["r²SCAN single point with electric field gradients, 2 runs (5 atoms, spin-polarised): 38 s (3,456 k-points) and 57 s (6,750 k-points) on 4 vCPUs (AMD EPYC).", "r²SCAN single point (5 atoms, 1,458 k-points, spin-polarised): 23 s on 4 vCPUs (AMD EPYC).", "Together these used 7.9 vCPU-minutes."]}}